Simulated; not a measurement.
{"formula": "NbAs2", "space_group": "C2/m", "property": "phonon-limited electrical resistivity", "method": {"name": "An attempt at harmonic phonons and their coupling to the electrons by linear response in r²SCAN, without spin–orbit coupling, and then at the Boltzmann equation, whose result our own script scales to the converged plasma energy", "program": "dft"}, "notes": ["The DFT code relaxed the crystal again in r²SCAN, where its volume is the same. Linear response gave its harmonic phonons and their coupling to the electrons, on a mesh that stands for a supercell 11 Å wide. The electrons' smearing of 0.4 eV, with which the phonons were calculated, can hide a weak charge-density wave. For the sums over the Fermi surface, the phonons and their coupling were interpolated onto a much denser mesh."], "caution": "Some of these results are doubtful; see the notes after them.", "values": {"resistivity_300K_microohm_cm": null}, "structure": {"cell": {"a": 9.375, "b": 3.416, "c": 7.841, "beta": 119.47}, "sites": [["Nb", "4i", 0.1573, 0, 0.1966], ["As", "4i", 0.1406, 0, 0.5286], ["As", "4i", 0.4052, 0, 0.1051]], "relaxed_in": "r²SCAN", "starting_structure": "a measured one from the Crystallography Open Database"}, "ground_state": {"method": "r²SCAN", "program": "dft", "energy_above_hull_meV_per_atom": 0, "magnetic_order": "none"}, "notes_on_the_results": {"notes": ["No value is given. It is a semimetal or a poor metal, with a plasma energy of 1.1 eV in r²SCAN, whose few carriers depend too much on the functional and the mesh.", "The run's numbers follow all the same. They may be far off.", "By the Boltzmann equation, phonons give a perfect crystal 56.0 μΩ cm at 300 K, as the inverse of its mean conductivity. Its principal values are 37.0 at 35° to c, 59.4 along b and 102 at 6° to a.", "Carriers, in r²SCAN: a plasma energy of 1.06 eV, 0.06 states per eV per atom at the Fermi level, and a root mean square speed of 0.36 × 10⁶ m/s. The plasma energy is a root mean square over directions. Its principal values are 0.758 at 5° to a, 1.03 along b and 1.31 at 35° to c.", "Scattering: λ = 0.06, and λ_tr = 0.06 with each collision counted by how much it turns the current. Half of λ_tr comes from phonons under 25.9 meV. The lifetime, by Drude's formula, is 78.1 fs.", "In μΩ cm, the resistivity is 1207 λ_tr over the square of the plasma energy in eV, times 0.92 for how fully 300 K excites the phonons, and times 0.95 for the rest: the current favours the states that scatter least, and the bands change within kT of the Fermi level. With only the temperature and the phonons' excitation changed, as in Ziman's formula, it rises by 0.384% per K at 300 K, and falls to 6.40 μΩ cm at 77 K, where that formula errs high. Half of the resistivity at 77 K comes from phonons under 18.1 meV.", "The mean free path, weighted by the current, is 34.0 nm. A square wire 8 nm wide along the best of three directions at right angles would have 150 μΩ cm, if its walls scatter every electron diffusely. Wires in other directions may differ: in our two tests on cubic metals, they gave up to 7% more in NiAl, and about twice as much in ReO₃.", "By Drude's formula, the resistivity is scaled from the plasma energy on the Fermi surface's mesh to the converged one. The mean free path isn't scaled, and its change with the mesh isn't given. With an eighth of the points on the mesh for the Fermi surface, the resistivity comes out within 1%, and the wire's differs by under 1%. The density of states on the mesh for the Fermi surface is 4% below the converged one, so λ is probably about as much too low. The figure that is given for the states at the Fermi level is the converged one, and not the mesh's. The phonons' own mesh wasn't refined. At q = (0, 0, 0.5), q = (0.5, 0.5, 0) and q = (1, 0, −0.5) in the reciprocal axes of the cell that is given, where a distortion would double the primitive cell, the phonons are merely interpolated, so an instability there could be missed."], "on_the_method": {"known_error": "In our tests it gave 0.35 to 1.6 times the measured resistivities of 37 compounds, and typically 0.85 times. Those runs had passed the checks that this one failed."}}, "run_times": {"this_property": ["r²SCAN single point, 2 runs (6 atoms): 9 s (108 k-points) and 28 s (810 k-points) on 4 vCPUs (Intel Xeon).", "r²SCAN relaxation (6 atoms, 384 k-points, 2 steps): 6 s on 16 vCPUs (AMD EPYC).", "r²SCAN DFPT electron–phonon coupling with its ground state, Boltzmann resistivity and Eliashberg equations (6 atoms, 432 k-points, 16-point q-mesh, 8,192-point fine k- and q-mesh): 4.2 h on 60 vCPUs (Intel Xeon).", "Together these used 253 vCPU-hours."]}}